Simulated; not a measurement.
{"material": "amorphous Al₂O₃", "defect": "interstitial Au", "method": "These results are calculated by density functional theory, in the hybrid HSE06 unless a key names another functional. The film is modelled by 6 periodic cells, with no surface, which were chosen from 8 for a low energy and a wide gap. First the learned potential PET-MAD-S 1.6 quenched them from the melt at about 60 K/ps, with springs to keep hot anions from pairing. r²SCAN then aged each by keeping whichever of over 100 local disturbances lowered it, and r²SCAN+rVV10 relaxed it to zero stress. Plain r²SCAN then relaxed its atoms once more. Each site is a random hollow of a cell. The film only relaxes about the defect, and isn't melted or annealed with it, so an impurity that was there during growth may be bonded otherwise. The search can move the defect by a bond or more, and to another place at each charge. Our plane-wave PAW DFT code relaxed each charge at fixed volume and spin, first in r²SCAN (500 eV) from distorted starts and from the neighbouring charges' structures, and then in HSE06 (450 eV) from the best of those, at the k-point (¼, ¼, ¼), with Γ too for the band edges. Spin–orbit coupling and zero-point motion are left out. Charged cells have Kumagai and Oba's correction, and vertical levels that of Gake et al., both in our own code, with the film's dielectric constants from perturbation theory in r²SCAN, at Γ in one to three of its cells.", "known_error": "In our tests, mostly on vacancies, H and main-group guests in oxides and nitrides, a site's thermodynamic level in HSE06 moved by 0.05 eV in VASP at the same structures (root mean square), by 0.2 in a cell four times as large, and by 0.2 with 60% more starts, which moved a mean of six sites by 0.1. Most hardly moved, and a few by 1 eV or more. Those starts moved HSE06's vertical levels by 0.4 eV, and formation energies in both HSE06 and r²SCAN by 0.2, apart from two sites in Si₃N₄. Where we compared them, HSE06's gaps of such cells lay from about 1.5 eV under measured ones (SiO₂ and AlN) to about 1 over (Nb₂O₅), so whether a level near an edge is in a real film's gap isn't settled.", "check_against_measurements": "In HSE06, eleven vertical levels in amorphous oxides were 0.9 eV from measured absorption, photoemission and detrapping energies (root mean square), which misses our bar of 0.6, though an absorption also has the attraction that these leave out. The error in a change was 1.2 eV, against 2.1 for predicting none. HSE06's thermodynamic levels in two silicate glasses failed against redox potentials in melts: under 80% of pairs were in order, and changes were worse than predicting none. A melt compensates each charge and these cells don't, and the errors follow the defect's charge, by about 1 eV for each unit.", "definitions": "A level is the Fermi level at which two relaxed charges are equal in energy, whatever barrier lies between them. A vertical level keeps the atoms of its first charge, and has no attraction between electron and hole. Each method's edges are its own highest filled and lowest empty levels of the same cell with nothing added. They can be tail states, and they and the film's own traps can lie on the miscoordinated atoms that a fast quench leaves. U is the level at which a charge gains an electron less that at which it loses one. It is given only at sites where every carrier is on or beside the defect, and the spin on the Au changes in both steps with no bond between anions made or broken, so its mean needn't be the difference of the mean levels. A carrier counts as spread if under about half of it lies in a sphere of 15 atoms' volume. So small a cell can't hold a shallow, hydrogen-like state. A state with no unpaired electron is spin-restricted. Each method has its own state of each charge, which is the lowest that it found, except that one with a spread carrier has to be 0.7 eV lower to count, and one with a carrier trapped elsewhere 0.5 eV. Charges that weren't tried can be lower, as the film itself can trap further carriers. A bond is any contact within 0.45 Å of the covalent radii's sum that no third atom bridges at over 80°. Formation energies have the Fermi level at the method's own valence edge, and exchange atoms with fcc Au. They leave out what the glass itself gained, where undoing the defect shows a gain. If the Au held all the change, its formal valence would be the charge.", "charges_tried": ["+3", "+2", "+1", "0", "−1"], "sites": 6, "levels": [{"charges": "+3/+2", "above_valence_edge_in_hse06_ev": {"mean": 0.93, "standard_deviation": 0.43, "sites": 6}, "below_conduction_edge_in_hse06_ev": {"mean": 4.53, "standard_deviation": 0.54, "sites": 6}, "above_valence_edge_by_site_in_hse06_ev": [0.66, 0.7, 0.44, 1.42, 0.91, 1.47], "above_valence_edge_in_r2scan_ev": {"mean": 0.11, "standard_deviation": 0.44, "sites": 6}}, {"charges": "+2/+1", "above_valence_edge_in_hse06_ev": {"mean": 0.84, "standard_deviation": 0.45, "sites": 6}, "below_conduction_edge_in_hse06_ev": {"mean": 4.63, "standard_deviation": 0.45, "sites": 6}, "above_valence_edge_by_site_in_hse06_ev": [1.08, 0.89, 0.25, 1.53, 0.5, 0.78], "above_valence_edge_in_r2scan_ev": {"mean": 0.07, "standard_deviation": 0.48, "sites": 6}}, {"charges": "+1/0", "above_valence_edge_in_hse06_ev": {"mean": 3.59, "standard_deviation": 0.39, "sites": 6}, "below_conduction_edge_in_hse06_ev": {"mean": 1.87, "standard_deviation": 0.36, "sites": 6}, "above_valence_edge_by_site_in_hse06_ev": [3.94, 3.83, 2.99, 3.98, 3.43, 3.38], "above_valence_edge_in_r2scan_ev": {"mean": 2.55, "standard_deviation": 0.36, "sites": 6}}, {"charges": "0/−1", "above_valence_edge_in_hse06_ev": {"mean": 3.12, "standard_deviation": 0.37, "sites": 6}, "below_conduction_edge_in_hse06_ev": {"mean": 2.34, "standard_deviation": 0.28, "sites": 6}, "above_valence_edge_by_site_in_hse06_ev": [3.43, 3.58, 2.96, 3.06, 3.17, 2.53], "above_valence_edge_in_r2scan_ev": {"mean": 2.2, "standard_deviation": 0.38, "sites": 6}}, {"charges": "+3/+1", "above_valence_edge_in_hse06_ev": {"mean": 0.89, "standard_deviation": 0.39, "sites": 6}, "below_conduction_edge_in_hse06_ev": {"mean": 4.58, "standard_deviation": 0.45, "sites": 6}, "above_valence_edge_by_site_in_hse06_ev": [0.87, 0.79, 0.35, 1.48, 0.7, 1.13], "above_valence_edge_in_r2scan_ev": {"mean": 0.09, "standard_deviation": 0.4, "sites": 6}}, {"charges": "+1/−1", "above_valence_edge_in_hse06_ev": {"mean": 3.36, "standard_deviation": 0.34, "sites": 6}, "below_conduction_edge_in_hse06_ev": {"mean": 2.11, "standard_deviation": 0.27, "sites": 6}, "above_valence_edge_by_site_in_hse06_ev": [3.69, 3.71, 2.98, 3.52, 3.3, 2.95], "above_valence_edge_in_r2scan_ev": {"mean": 2.38, "standard_deviation": 0.34, "sites": 6}}], "vertical_levels": [{"from_charge": "+3", "to_charge": "+2", "above_valence_edge_in_hse06_ev": {"mean": 2.71, "standard_deviation": 0.47, "sites": 6}, "below_conduction_edge_in_hse06_ev": {"mean": 2.75, "standard_deviation": 0.58, "sites": 6}, "above_valence_edge_by_site_in_hse06_ev": [2.55, 2.39, 2.22, 3.17, 2.53, 3.42]}, {"from_charge": "+2", "to_charge": "+3", "above_valence_edge_in_hse06_ev": {"mean": -0.73, "standard_deviation": 0.36, "sites": 6}, "below_conduction_edge_in_hse06_ev": {"mean": 6.19, "standard_deviation": 0.48, "sites": 6}, "above_valence_edge_by_site_in_hse06_ev": [-0.97, -1.04, -1.1, -0.2, -0.59, -0.47], "notes_on_hse06": ["At all 6 sites it lies within the valence band."]}, {"from_charge": "+2", "to_charge": "+1", "above_valence_edge_in_hse06_ev": {"mean": 3.1, "standard_deviation": 0.46, "sites": 6}, "below_conduction_edge_in_hse06_ev": {"mean": 2.36, "standard_deviation": 0.58, "sites": 6}, "above_valence_edge_by_site_in_hse06_ev": [2.59, 2.75, 2.8, 3.8, 3.29, 3.37]}, {"from_charge": "+1", "to_charge": "+2", "above_valence_edge_in_hse06_ev": {"mean": -0.54, "standard_deviation": 0.32, "sites": 4}, "below_conduction_edge_in_hse06_ev": {"mean": 6.03, "standard_deviation": 0.28, "sites": 4}, "above_valence_edge_by_site_in_hse06_ev": [-0.3, -0.75, null, -0.23, -0.87, null], "notes_on_hse06": ["At 4 of the 6 sites it lies within the valence band.", "At 2 of the 6 sites there is no value, as a carrier lay away from the defect, the orbital nearest the gap wasn't the defect's, the changed state wasn't found on it, or a calculation failed. The mean leaves such sites out."]}, {"from_charge": "+1", "to_charge": "0", "above_valence_edge_in_hse06_ev": {"mean": 5.09, "standard_deviation": 0.29, "sites": 3}, "below_conduction_edge_in_hse06_ev": {"mean": 0.37, "standard_deviation": 0.24, "sites": 3}, "above_valence_edge_by_site_in_hse06_ev": [null, 5.43, 4.92, null, 4.93, null], "notes_on_hse06": ["At 3 of the 6 sites there is no value, as a carrier lay away from the defect, the orbital nearest the gap wasn't the defect's, the changed state wasn't found on it, or a calculation failed. The mean leaves such sites out."]}, {"from_charge": "0", "to_charge": "+1", "above_valence_edge_in_hse06_ev": {"mean": 1.61, "standard_deviation": 0.42, "sites": 6}, "below_conduction_edge_in_hse06_ev": {"mean": 3.85, "standard_deviation": 0.36, "sites": 6}, "above_valence_edge_by_site_in_hse06_ev": [1.86, 2.19, 1.4, 1.39, 1.83, 1.01]}, {"from_charge": "0", "to_charge": "−1", "above_valence_edge_in_hse06_ev": {"mean": 4.48, "standard_deviation": 0.45, "sites": 6}, "below_conduction_edge_in_hse06_ev": {"mean": 0.98, "standard_deviation": 0.38, "sites": 6}, "above_valence_edge_by_site_in_hse06_ev": [4.74, 4.98, 4.35, 4.33, 4.75, 3.72]}, {"from_charge": "−1", "to_charge": "0", "above_valence_edge_in_hse06_ev": {"mean": 1.83, "standard_deviation": 0.33, "sites": 6}, "below_conduction_edge_in_hse06_ev": {"mean": 3.64, "standard_deviation": 0.21, "sites": 6}, "above_valence_edge_by_site_in_hse06_ev": [2.18, 2.24, 1.67, 1.85, 1.59, 1.43]}], "u_by_charge_in_hse06_ev": {"+2": {"mean": -0.1, "standard_deviation": 0.41, "sites": 6}, "+1": {"mean": 2.76, "standard_deviation": 0.2, "sites": 6}, "0": {"mean": -0.47, "standard_deviation": 0.35, "sites": 6}}, "states_in_hse06": [{"charge": "+3", "sites_by_where_its_carriers_lie": {"on or beside the defect": 6}, "sites_where_it_is_the_lowest_of_the_charges_tried_somewhere_in_the_gap": 6, "sites_by_unpaired_electrons": {"0": 6}, "bonds_of_the_added_Au": {"O": {"mean_number": 4.0, "mean_length_angstrom": 2.0}}, "formation_energy_in_r2scan_ev": {"mean": 1.21, "standard_deviation": 0.73, "sites": 6}}, {"charge": "+2", "sites_by_where_its_carriers_lie": {"on or beside the defect": 6}, "sites_where_it_is_the_lowest_of_the_charges_tried_somewhere_in_the_gap": 3, "sites_by_unpaired_electrons": {"1": 6}, "sites_by_element_with_most_spin": {"Au": 6}, "spin_on_the_added_Au_where_the_state_has_unpaired_electrons": {"mean": 0.52, "standard_deviation": 0.02, "sites": 6}, "bonds_of_the_added_Au": {"O": {"mean_number": 4.0, "mean_length_angstrom": 2.16}, "Al": {"mean_number": 0.2, "mean_length_angstrom": 2.51}}, "formation_energy_in_r2scan_ev": {"mean": 1.32, "standard_deviation": 0.88, "sites": 6}}, {"charge": "+1", "sites_by_where_its_carriers_lie": {"on or beside the defect": 6}, "sites_where_it_is_the_lowest_of_the_charges_tried_somewhere_in_the_gap": 6, "sites_by_unpaired_electrons": {"0": 6}, "bonds_of_the_added_Au": {"O": {"mean_number": 2.5, "mean_length_angstrom": 2.17}, "Al": {"mean_number": 1.0, "mean_length_angstrom": 2.69}}, "formation_energy_in_r2scan_ev": {"mean": 1.39, "standard_deviation": 0.9, "sites": 6}}, {"charge": "0", "sites_by_where_its_carriers_lie": {"on or beside the defect": 6}, "sites_where_it_is_the_lowest_of_the_charges_tried_somewhere_in_the_gap": 0, "sites_by_unpaired_electrons": {"1": 6}, "sites_by_element_with_most_spin": {"Au": 6}, "spin_on_the_added_Au_where_the_state_has_unpaired_electrons": {"mean": 0.4, "standard_deviation": 0.05, "sites": 6}, "bonds_of_the_added_Au": {"Al": {"mean_number": 2.7, "mean_length_angstrom": 2.65}, "O": {"mean_number": 1.5, "mean_length_angstrom": 2.34}}, "formation_energy_in_r2scan_ev": {"mean": 3.94, "standard_deviation": 0.92, "sites": 6}}, {"charge": "−1", "sites_by_where_its_carriers_lie": {"on or beside the defect": 6}, "sites_where_it_is_the_lowest_of_the_charges_tried_somewhere_in_the_gap": 6, "sites_by_unpaired_electrons": {"0": 6}, "bonds_of_the_added_Au": {"Al": {"mean_number": 3.0, "mean_length_angstrom": 2.56}, "O": {"mean_number": 0.7, "mean_length_angstrom": 2.36}}, "formation_energy_in_r2scan_ev": {"mean": 6.15, "standard_deviation": 0.93, "sites": 6}}], "film": {"cells": 6, "atoms_in_a_cell": {"Al": 44, "O": 66}, "atoms_of_all_its_cells_by_number_of_bonds_in_r2scan": {"Al": {"4": 123, "5": 122, "6": 19}, "O": {"2": 13, "3": 342, "4": 41}}, "density_in_r2scan_rvv10_g_per_cm3": 3.18, "static_dielectric_constant_in_r2scan": 7.95, "electronic_dielectric_constant_in_r2scan": 2.79, "gap_in_hse06_ev": 5.46, "gap_in_r2scan_ev": 4.36, "cells_found_to_trap_one_hole_stably_with_nothing_added_in_hse06": "6 of 6", "level_of_that_hole_above_valence_edge_in_hse06_ev": {"mean": 0.62, "standard_deviation": 0.25, "sites": 6}, "cells_found_to_trap_one_electron_stably_with_nothing_added_in_hse06": "0 of 6"}, "run_times": ["a batch of r²SCAN relaxations in our DFT code, 172 runs (110 to 111 atoms): 11 to 493 s each on 16 vCPUs (AMD EPYC, Intel Xeon).", "a batch of r²SCAN single points in our DFT code, 6 runs (110 atoms): 9 to 12 s each on 16 vCPUs (AMD EPYC).", "a batch of HSE06 relaxations in our DFT code, 44 runs (110 to 111 atoms): 40 to 362 s each on 16 vCPUs (AMD EPYC, Intel Xeon).", "a batch of HSE06 single points in our DFT code, 12 runs (110 to 111 atoms): 19 to 910 s each on 16 vCPUs (AMD EPYC)."]}